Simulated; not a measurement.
{"formula": "Cu2Ti3Nb(PO4)6", "space_group": "R3", "property": "orbital make-up of the electronic states", "method": {"name": "r²SCAN+U (U = 1.4 eV on Ti), with Löwdin's projections of the states", "program": "our DFT code", "known_error": "In our tests on eleven compounds of Cr to Ni, VASP's U, which acts on other orbitals than our DFT code's, gave the d states 1 to 9 points more of the valence edge, in one made the lowest empty state another band's, and moved the d states' centre up by up to 0.4 eV and the anion's p down by up to 0.6 in the five where those were compared, while another choice of orbitals often changes a share by 10 to 60% of itself."}, "notes": ["Our DFT code projects the states on free atoms' orbitals, made orthogonal by Löwdin's method, and our own script averages over energy, so counts and shares are approximate.", "A shell's centre is the mean energy of the middle 80% of its filled states, over all its element's atoms, and its marks are the means around their 10% and 90% points. Its count includes its share of the bonds, so a formally empty shell has one too.", "What a shell has below the lowest energy that is counted, as in the 2s bands of N, O and F, is left out, so its count can be short.", "Energies are from the valence-band top, and states are counted down to −12 eV. A shell may have gaps between its marks, so its centre is a mean and needn't be a level. Weight in a distant band can pull a mark far out, and the centre too.", "The U lowers the filled states of the shell that it acts on and raises the empty ones, so these figures depend on its size.", "The shares of the highest filled and the lowest empty state are means over any states that are degenerate with them. Those within 0.3 eV can differ, since a flatter band nearby can outweigh that state.", "The rest of the states lies in shells that aren't named, such as most elements' outer s, or in no orbital, as between the atoms. Most metals' empty p shells aren't projected on, so their neighbours' counts and shares take in part of that weight.", "The remaining notes are on the crystal's structure and ground state.", "r²SCAN binds monovalent Cu in oxides too weakly against divalent Cu and the metal, by about 0.1 eV for each Cu atom in our test against measurement. So it makes Cu₂O unstable against CuO and Cu, though the real one is stable.", "r²SCAN+U can choose the wrong magnetic order, or give one to a crystal that really has none.", "A U can give moments to a compound with one d electron that really has none, as it does the metal SrVO₃, and VO₂, whose ions really pair."], "caution": "The crystal's structure or ground state is in some doubt; see the notes after the results.", "structure": {"cell": {"a": 8.651, "c": 21.001}, "sites": [["Cu", "3a", 0, 0, 0.0004], ["Cu", "3a", 0, 0, 0.4974], ["Ti", "3a", 0, 0, 0.14], ["Ti", "3a", 0, 0, 0.3578], ["Ti", "3a", 0, 0, 0.6382], ["Nb", "3a", 0, 0, 0.8565], ["P", "9b", 0.0021, 0.715, 0.248], ["P", "9b", 0.0387, 0.3725, 0.4123], ["O", "9b", 0.0083, 0.2017, 0.6863], ["O", "9b", -0.0096, 0.8107, 0.1887], ["O", "9b", 0.0249, 0.1887, 0.4174], ["O", "9b", 0.0223, 0.832, 0.9167], ["O", "9b", 0.1456, 0.4779, 0.4722], ["O", "9b", 0.1497, 0.6736, 0.9748], ["O", "9b", 0.1639, 0.4835, 0.7468], ["O", "9b", 0.1678, 0.6978, 0.2429]], "relaxed_in": "r²SCAN+U (U = 1.4 eV on Ti)", "starting_structure": "a calculated one from the Materials Project"}, "values": {"filled_shells": {"Cu 3d": {"electrons_per_atom": 9.8, "centre_eV": -0.69, "lower_mark_eV": -1.7, "upper_mark_eV": -0.2}, "Ti 3d": {"electrons_per_atom": 1.9, "centre_eV": -5.86, "lower_mark_eV": -9.6, "upper_mark_eV": -0.4}, "Nb 4d": {"electrons_per_atom": 2.6, "centre_eV": -7.43, "lower_mark_eV": -11.2, "upper_mark_eV": -3.6}, "P 3p": {"electrons_per_atom": 1.0, "centre_eV": -8.05, "lower_mark_eV": -9.3, "upper_mark_eV": -5.2}, "O 2p": {"electrons_per_atom": 5.0, "centre_eV": -5.82, "lower_mark_eV": -9.4, "upper_mark_eV": -3.5}}, "shares_within_0.3_eV_of_the_valence_band_top_percent": {"Cu 3d": 73, "Ti 3d": 15, "O 2p": 7, "Nb 4d": 1, "P 3p": 1, "the rest": 2}, "shares_within_0.3_eV_of_the_conduction_band_bottom_percent": {"Ti 3d": 57, "Nb 4d": 22, "O 2p": 13, "P 3p": 3, "Cu 3d": 2, "the rest": 5}, "shares_of_the_highest_filled_state_percent": {"Ti 3d": 72, "Cu 3d": 10, "O 2p": 9, "Nb 4d": 5, "P 3p": 2, "the rest": 3}, "shares_of_the_lowest_empty_state_percent": {"Ti 3d": 61, "Nb 4d": 19, "O 2p": 11, "P 3p": 3, "Cu 3d": 1, "the rest": 5}, "other_spins_edge_below_the_valence_band_top_eV": 0.14, "other_spins_edge_above_the_conduction_band_bottom_eV": 0.02, "top_and_bottom_have_opposite_spins": false}, "ground_state": {"method": "r²SCAN+U", "program": "our DFT code", "energy_above_hull_meV_per_atom": 57, "magnetic_order": "ferromagnetic", "kind_of_order_is_decided_in_this_method": false}, "notes_on_the_results": {"notes": ["The remaining notes are on the crystal's structure and ground state.", "The magnetic order is undecided, since the lowest states are too close to rank with confidence. The spins lie 8.6 Å or more apart and hardly couple, so they would be paramagnetic at all but the lowest temperatures.", "The electrons with a U may settle in several states, and this is the lowest that a search found in this cell."]}, "run_times": {"this_property": ["Our DFT code, r²SCAN+U single point with density of states (36 atoms, 4×4×4 k-mesh, 8×8×8 k-mesh for the density of states, spin-polarised): 3.2 min on 16 vCPUs (AMD EPYC)."]}}